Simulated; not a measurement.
{"formula": "Y4PdSi3", "space_group": "Pmm2", "property": "electric field gradients and quadrupole couplings", "method": {"name": "r²SCAN", "program": "our DFT code", "known_error": "In our tests on 74 crystals, none a known magnet or with a U, 83 quadrupole couplings lay typically 10% from the measured ones, but small ones can be far off, and in four salts with nearly degenerate d orbitals Fe's Mössbauer splittings were mostly 1.6 to 3 times too large."}, "notes": ["The gradients are for atoms at rest. Vzz is the tensor's principal value of largest size. A coupling is the size of eQVzz/h, for the isotope's tabulated quadrupole moment Q (Stone, IAEA, INDC(NDS)-0833, 2021). A site's number counts its element's sites in the structure's order.", "The gradient at Pd is what is left of large parts that cancel. In our repeats of gradients over 0.3 × 10²¹ V/m² that passed our other checks, our DFT code's and VASP's sizes differed by over a quarter at 3 of 36 sites of Pd and 12 of 55 of Pt.", "The gradients are those of the magnetic state, whose order, uneven filling of the orbitals or slight distortion can give a site a gradient or an asymmetry that the structure's symmetry forbids. Where it makes a site's atoms differ, the largest is given. An NQR line leaves out the hyperfine field of that order, which would split it."], "caution": "The crystal's structure or ground state is in some doubt; see the notes after the results.", "structure": {"cell": {"a": 3.918, "b": 4.22, "c": 10.762}, "sites": [["Y", "1a", 0, 0, 0], ["Y", "1b", 0, 0.5, 0.4961], ["Y", "1c", 0.5, 0, 0.2799], ["Y", "1d", 0.5, 0.5, 0.7764], ["Pd", "1a", 0, 0, 0.7154], ["Si", "1b", 0, 0.5, 0.2125], ["Si", "1c", 0.5, 0, 0.5597], ["Si", "1d", 0.5, 0.5, 0.0689]], "relaxed_in": "r²SCAN", "starting_structure": "a guess, made by putting other elements into a known structure and scaling its cell"}, "values": {"sites": {"Y1": {"Vzz_1e21_V_per_m2": -3.79, "asymmetry": 0.05}, "Y2": {"Vzz_1e21_V_per_m2": 4.49, "asymmetry": 0.24}, "Y3": {"Vzz_1e21_V_per_m2": -2.25, "asymmetry": 0.24}, "Y4": {"Vzz_1e21_V_per_m2": 3.49, "asymmetry": 0.45}, "Pd": {"Vzz_1e21_V_per_m2": 11.5, "asymmetry": 0.66, "Vzz_axis": "along b", "isotope": "105Pd", "quadrupole_coupling_size_MHz": 183, "highest_NQR_line_MHz": 51.2}, "Si1": {"Vzz_1e21_V_per_m2": -3.12, "asymmetry": 0.64}, "Si2": {"Vzz_1e21_V_per_m2": -2.21, "asymmetry": 0.63}, "Si3": {"Vzz_1e21_V_per_m2": -3.11, "asymmetry": 0.69}}}, "ground_state": {"method": "r²SCAN", "program": "our DFT code", "energy_above_hull_meV_per_atom": 29, "magnetic_order": "ferromagnetic", "kind_of_order_is_decided_in_this_method": false}, "notes_on_the_results": {"notes": ["By Löwdin's projections, Pd's d orbitals hold 9.26 electrons, and dxy + dx²−y² − (dxz + dyz)/2 − dz² is −0.03, with z along the axis of Vzz. These counts move charge from anions to cations, so they compare only between sites with like neighbours, and to about 0.03 electron. A positive imbalance makes Vzz more positive, but uneven p orbitals, which aren't counted, often outweigh it.", "At Y1, Y2, Y3, Y4, Si1, Si2 and Si3, a coarser mesh of k-points may change the gradient by up to a quarter, or by 0.04 × 10²¹ V/m² where it is small.", "The remaining notes are on the crystal's structure and ground state.", "DFT often gives a metal weak moments that the real one lacks, so this one's may not be real."]}, "run_times": {"this_property": ["Our DFT code, r²SCAN single point with electric field gradients, 2 runs (8 atoms, spin-polarised): 61 s (1,040 k-points) and 2.0 min (2,340 k-points) on 16 vCPUs (AMD EPYC).", "Our DFT code, r²SCAN single point (8 atoms, 528 k-points, spin-polarised): 47 s on 16 vCPUs (AMD EPYC).", "Together these used 62 vCPU-minutes."]}}